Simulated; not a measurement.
{"formula": "MnFeP2", "space_group": "Pmc2_1", "property": "plasma frequency and Fermi velocity", "method": {"name": "r²SCAN", "program": "The DFT code and BoltzTraP2 26.3.1", "known_error": "In our tests on 28 metals, its plasma frequencies missed the measured ones by 13% in the median and were mostly too high, most of all in the magnets Fe and FeSn, at 1.7 and 2.6 times the measured."}, "notes": ["BoltzTraP2 interpolated the bands from 490 irreducible k-points. The sums over the Fermi surface are at 300 K, without spin–orbit coupling. The plasma frequency is Drude's, unscreened. All electrons are taken to have one mean free path λ, which isn't calculated. Correlations that make electrons heavier are left out.", "These are the figures of the magnetic order that is given, and can change much with that order.", "The remaining notes are on the crystal's structure and ground state.", "r²SCAN puts the magnetic metals Cr, Fe and Co too low in energy beside many of their compounds, so one that has been made can seem unstable, most of all where that element is among its competing phases.", "r²SCAN can give a metal moments that are too large, or that the real one lacks, and can choose the wrong order."], "structure": {"cell": {"a": 3.168, "b": 5.792, "c": 5.163}, "sites": [["Mn", "2a", 0, 0.0458, 0], ["Fe", "2b", 0.5, 0.4452, -0.0047], ["P", "2a", 0, 0.3271, 0.6898], ["P", "2b", 0.5, 0.1858, 0.3104]], "relaxed_in": "r²SCAN", "starting_structure": "a calculated one from the Materials Project"}, "values": {"plasma_frequency_eV": 1.95, "rms_fermi_velocity_1e5_m_per_s": 2.29, "resistivity_times_mean_free_path_1e-16_ohm_m2": 32.2, "lowest_plasma_frequency_eV": 1.52, "highest_plasma_frequency_eV": 2.2, "resistivity_times_mean_free_path_along_best_axis_1e-16_ohm_m2": 26.0, "resistivity_times_mean_free_path_along_worst_axis_1e-16_ohm_m2": 57.0}, "ground_state": {"method": "r²SCAN", "program": "dft", "energy_above_hull_meV_per_atom": 4, "magnetic_order": "antiferromagnetic"}, "notes_on_the_results": {"notes": ["The plasma frequency is 2.20 eV along c, 2.06 along a and 1.52 along b, with a root mean square of 1.95. On their own k-mesh, these sums have 0.33 states per eV and atom at the Fermi level.", "The resistivity times λ is 26.0 × 10⁻¹⁶ Ω m² along c, 26.9 along a and 57.0 along b, with a harmonic mean of 32.2."]}, "run_times": {"this_property": ["r²SCAN single point with band energies, 5 runs (16 atoms, 462 k-points, spin-polarised): from 38 s (bands at 84 k-points) to 86 s (bands at 320 k-points) on 16 vCPUs (AMD EPYC), summing to 5.2 min.", "BoltzTraP2, band interpolation and Boltzmann transport, 3 runs (16 atoms, 10 bands): from 3 s (84 irreducible k-points) to 5 s (490 irreducible k-points) on 4 vCPUs, summing to 11 s.", "Together these used 85 vCPU-minutes."]}}